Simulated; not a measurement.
{"formula": "C6H4AgN5", "space_group": "P-1", "property": "surface energy and band edges", "of": {"face": "(0 2 1)", "termination": "2 H (out of AgCNH2), with C2N (out of C3N2H) at 0.44 Å, half a plane of N at 0.63 Å, half a plane of C at 0.82 Å, half a plane of N at 0.96 Å, CNH (out of C3N2H) at 1.10 Å, AgCN (out of AgCNH2) at 1.51 Å and H at 1.92 Å beneath it as cut"}, "method": {"name": "r²SCAN+rVV10 on a slab, with HSE06 for the band edges that are marked so", "program": "dft", "known_error": "In our tests on ten faces, ionisation energies were on average 0.4 eV off in HSE06 and 0.8 in r²SCAN, and up to 1.1 and 1.7 too low (MgO), and seven faces' affinities 0.3 and 0.4 eV off on average, and up to 0.9 and 1.2; the surface energy is untested."}, "notes": ["Layers, chains or molecules can stay where the learned potential left them, with forces under the limit, so the outer atoms' moves are unsure.", "The cut isn't flat, but goes round some atoms.", "The cut breaks 2.0 Ag–N (2.23 Å) bonds per nm², for the two new faces together.", "The slab is bare and stoichiometric. A learned potential (PET-OMat) chose its cut and starting positions, from which r²SCAN+rVV10 relaxed it, with its middle held. A reconstruction may have been missed.", "The remaining notes are on the crystal's structure and ground state.", "The gap in r²SCAN+rVV10 is typically 20 to 30% too narrow, by our tests."], "structure": {"cell": {"a": 6.23, "b": 7.463, "c": 7.937, "alpha": 77.89, "beta": 77.11, "gamma": 67.68}, "sites": [["Ag", "2i", 0.2204, 0.1534, 0.4001], ["C", "2i", 0.008, 0.2815, 0.9505], ["C", "2i", 0.1168, 0.5667, 0.1659], ["C", "2i", 0.12, 0.8022, 0.8978], ["C", "2i", 0.2237, 0.4579, 0.6633], ["C", "2i", 0.2516, 0.2236, 0.9207], ["C", "2i", 0.3616, 0.3111, 0.7734], ["N", "2i", 0.0123, 0.478, 0.3046], ["N", "2i", 0.0296, 0.9153, 0.7568], ["N", "2i", 0.2118, 0.9505, 0.6499], ["N", "2i", 0.3501, 0.7689, 0.8798], ["N", "2i", 0.4024, 0.8628, 0.724], ["H", "2i", 0.3074, 0.5098, 0.1412], ["H", "2i", 0.301, 0.5317, 0.547], ["H", "2i", 0.3521, 0.1131, 1.013], ["H", "2i", 0.4483, 0.7342, 0.2543]], "relaxed_in": "r²SCAN+rVV10", "starting_structure": "a measured one from the Crystallography Open Database", "slab": {"atoms": 192, "thickness_A": 19.8, "surface_cell": {"a": 6.23, "b": 16.06, "gamma": 92.5}}}, "values": {"surface_energy_J_per_m2": 0.21, "ionisation_energy_eV": 5.43, "electron_affinity_eV": 2.56, "ionisation_energy_hse06_eV": 6.15, "electron_affinity_hse06_eV": 2.15, "gap_at_face_eV": 2.88, "tensile_surface_stress_averaged_over_directions_N_per_m": -0.1, "outer_atoms_move_out_from_slab_middle_A": {"H": 0.12}}, "ground_state": {"method": "r²SCAN+rVV10", "program": "dft", "energy_above_hull_meV_per_atom": 303, "magnetic_order": "none"}, "notes_on_the_results": {"notes": ["Another cut of this face gives 0.18 J/m².", "The remaining notes are on the crystal's structure and ground state.", "Its volume ends 7% smaller than in the measured structure from which it began. The calculation leaves out thermal and zero-point expansion."]}, "run_times": {"this_property": ["The learned potential PET-OMat, first guess at the structure, which DFT may not use (32 atoms): 25 s on 4 vCPUs (AMD EPYC).", "The learned potential PET-OMat, screening and relaxations of candidate slabs, 4 runs: from 4.4 min (at most 128 atoms, 1 face) to 18 min (at most 128 atoms, 16 faces) on 16 vCPUs, summing to 36 min.", "r²SCAN+rVV10 relaxation in a fixed cell, 8 runs (cell with vacuum): from 31 s (64 atoms, 6 k-points, 8 steps) to 98 s (192 atoms, 4 k-points, 9 steps) on 16 vCPUs (AMD EPYC), summing to 9.3 min.", "r²SCAN+rVV10 single point, 15 runs: from 6 s (64 atoms, 4 k-points, cell with vacuum) to 87 s (192 atoms, 8 k-points, cell with vacuum) on 16 vCPUs, summing to 7.5 min.", "r²SCAN+rVV10 single point with band energies, 6 runs: from 5 s (32 atoms, 24 k-points, bands at 1 k-point) to 2.2 min (192 atoms, 8 k-points, bands at 17 k-points, cell with vacuum) on 16 vCPUs (AMD EPYC), summing to 7.3 min.", "HSE06 single point with band energies (32 atoms, 36 k-points, bands at 3 k-points): 33 s on 16 vCPUs (AMD EPYC).", "HSE06 single point, 4 runs (cell with vacuum): from 39 s (64 atoms, 4 k-points) to 2.5 min (128 atoms, 4 k-points) on 16 vCPUs (AMD EPYC), summing to 5.0 min.", "Together these used 18 vCPU-hours.", "These runs were for 4 cuts of its faces together."]}}